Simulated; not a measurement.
{"formula": "Ta3B0.5Ga1.5", "space_group": "P4/mbm", "property": "random alloy", "of": {"alloy": "Ta3(B1-xGax)2", "x": 0.75}, "method": {"name": "r²SCAN on a special quasirandom cell of 60 atoms, at 0 K and without the entropy of mixing", "program": "The DFT code, and icet 4.0 for the arrangement", "known_error": "We have no test on such alloys, and in our tests on eight alloys of two metals, the mixing energy missed the measured or fitted one by 17 meV per atom on average, and by 48 in Cu–Au."}, "notes": ["Neither end member was found to have moments, and the cell was calculated without spin.", "The distances are means over each shared site's 9 nearest atoms."], "values": {"mixing_energy_meV_per_atom": 64.4, "interaction_parameter_eV_per_shared_site": 0.858, "formation_energy_eV_per_atom": -0.394, "density_g_per_cm3": 14.0, "volume_Å3_per_atom": 15.49, "volume_above_vegards_law_percent": 0.6, "mean_nearest_neighbour_distances_Å": {"Ta–B": 2.55, "Ta–Ga": 2.67, "B–B": 2.07, "B–Ga": 2.32, "Ga–Ga": 2.4}}, "structure": {"cell": {"a": 6.715, "c": 3.434}, "sites": [["Ta", "2a", 0, 0, 0], ["Ta", "4h", 0.1764, 0.6764, 0.5], [{"B": 0.25, "Ga": 0.75}, "4g", 0.3767, 0.8767, 0]], "relaxed_in": "r²SCAN", "starting_structure": "one between the relaxed Ta3B2 and Ta3Ga2, both begun in the structure of Ta3B2, which is a calculated one from the Materials Project"}, "ground_state": {"method": "r²SCAN", "program": "dft", "energy_above_hull_meV_per_atom": 69}, "notes_on_the_results": {"notes": ["Among measured and predicted phases the hull is of Ta5Ga3B (P6_3/mcm), Ta4GaB (P4/mcc) and Ta3Ga2 (P4/mbm), and lies 5 meV per atom below the end members in this structure, from which the mixing energy is taken.", "The mixing energy takes the end members on the cell's own k-points, and would be 64.7 meV per atom with them on their usual meshes. In our tests on small cells of metals, the k-points left errors of up to 4 meV per atom in the mixing energy.", "The structure is the supercell's average, in Ta3B2's symmetry, and the atoms lie up to 0.23 Å from its sites. A learned potential took the relaxation's first steps, and DFT finished it.", "The formation energy is relative to bcc Ta, α-rhombohedral B and α-Ga."]}, "run_times": {"this_property": ["r²SCAN single point, 5 runs (10 atoms): from 6 s (72 k-points, spin-polarised) to 11 s (640 k-points) on 4 vCPUs (AMD EPYC), summing to 40 s.", "r²SCAN relaxation (10 atoms, 300 k-points, 5 steps): 9 s on 4 vCPUs (AMD EPYC).", "r²SCAN relaxation (10 atoms, 640 k-points, 6 steps): 8 s on 16 vCPUs (AMD EPYC).", "r²SCAN single point with band energies (10 atoms, 350 k-points, bands at 183 k-points): 6 s on 16 vCPUs (AMD EPYC).", "r²SCAN single point with density of states (10 atoms, 225 k-points, 1,800-point k-mesh for the density of states): 8 s on 4 vCPUs (AMD EPYC).", "r²SCAN+SOC single point with density of states (10 atoms, 225 k-points, 1,800-point k-mesh for the density of states): 15 s on 16 vCPUs (AMD EPYC).", "The learned potential PET-MAD, first guess at the structure, which DFT may not use (10 atoms): 7 s on 4 vCPUs (AMD EPYC).", "r²SCAN single point, 8 runs (10 atoms): from 9 s (72 k-points, spin-polarised) to 25 s (576 k-points) on 4 vCPUs (Intel Xeon), summing to 1.7 min.", "r²SCAN single point (60 atoms, 96 k-points): 2.7 min on 16 vCPUs (Intel Xeon).", "r²SCAN relaxation, 2 runs (10 atoms, 5 steps): 10 s (80 k-points) and 14 s (224 k-points) on 4 vCPUs (Intel Xeon).", "r²SCAN relaxation (60 atoms, 48 k-points, 5 steps): 4.4 min on 16 vCPUs (Intel Xeon).", "r²SCAN single point with band energies (10 atoms, 252 k-points, bands at 148 k-points): 9 s on 16 vCPUs (Intel Xeon).", "The learned potential PET-MAD, relaxations of the shaken end members, with the choice of their supercell (60 atoms): 22 s on 4 vCPUs (AMD EPYC).", "icet and the learned potential PET-MAD, search for a special quasirandom structure, and its relaxation to start DFT from (60 atoms): 23 s on 4 vCPUs (AMD EPYC).", "Together these used 2.3 vCPU-hours.", "Of these, the runs added for a random alloy's supercell (methods run: r²SCAN, a learned potential) used 2.2 vCPU-hours.", "A calculation may also rest on runs that weren't added for it.", "Its runs, timed or not, include those on its pure end members."]}}